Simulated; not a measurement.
{"formula": "Na2CaNpTe4", "space_group": "P2/m", "property": "relaxed structure and formation energy", "method": {"name": "r²SCAN+rVV10", "program": "dft", "known_error": "On compounds of Pa to Cm in our tests, with or without rVV10, it missed over 50 measured formation enthalpies by 0.07 to 0.08 eV per atom and 147 volumes by 2.2% on average."}, "notes": ["A learned potential took the relaxation's first steps, and DFT finished it. No distortion of lower symmetry was looked for, except any that an order of spins or orbitals brings, so the crystal may be unstable against one.", "The values with spin–orbit coupling rest on a further run, with no atom moved and the spins started along c. All the others leave it out. With Pa to Cm we haven't tested the coupling's effect on the formation energy against measurement, and it can differ much between functionals and between programs.", "The hull is built from a list of measured and predicted phases of these elements, in the same method. Most of those were relaxed by a learned potential and then loosely by DFT, which in a few left the potential's cell as it was.", "In our tests the cohesive energies of Th to Cm missed by up to 1 eV per atom.", "A label such as Na1 counts that element's sites, in the structure's order.", "The formation energy is relative to bcc Na, fcc Ca, α-Np and trigonal Te.", "Our list of phases has no other structure of this formula, so none was compared.", "A partly filled 5f shell has several states in r²SCAN, and a calculation can end in one that is up to 0.1 eV per atom above the lowest, with another gap and another ranking of the magnetic orders.", "The moments on neptunium are the spins alone, without the orbital moment, which opposes the spin and is usually as large or larger. The real moments on neptunium, and their order, may be quite different, or they may vanish.", "Neptunium has no stable isotope, so this crystal is radioactive.", "Its gap is called direct or indirect in the zone of the magnetic cell, which is twice as large as the crystal's primitive cell and folds its bands.", "With moments on an open 5f shell, the gap in r²SCAN+rVV10 was typically one to two thirds of HSE06's in our tests, both without spin–orbit coupling, which may narrow them.", "r²SCAN+rVV10 can choose the wrong magnetic order, or give one to a crystal that really has none."], "values": {"formation_energy_eV_per_atom": -1.348, "energy_above_hull_meV_per_atom": 17, "cohesive_energy_eV_per_atom": 3.77, "band_gap_eV": 0.77, "gap_is_direct": false, "least_direct_gap_eV": 0.87, "density_g_per_cm3": 5.43, "volume_Å3_per_atom": 31.84, "magnetic_order": "antiferromagnetic", "kind_of_order_is_decided_in_this_method": true, "net_moment_μB_per_formula_unit": 0.0, "formation_energy_with_spin_orbit_eV_per_atom": -1.34, "band_gap_with_spin_orbit_eV": 0.73, "dimensions_of_bonding": 3, "is_polar": false, "nearest_neighbours_Å": {"Np–Te": 3.02, "Ca–Te": 3.15, "Na–Te": 3.17}, "neighbours": {"Na1": "6 Te (4 at 3.26 and 2 at 3.29 Å) [NaTe₆ octahedron, angles 87 to 93°]", "Na2": "6 Te (2 at 3.17 and 4 at 3.20 Å) [NaTe₆ octahedron, angles 86 to 94°]", "Ca": "6 Te (2 at 3.15 and 4 at 3.16 Å) [CaTe₆ octahedron, angles 87 to 93°]", "Np": "6 Te (2 at 3.02 and 4 at 3.10 Å) [NpTe₆ octahedron]", "Te1": "1 Np at 3.02 Å, 2 Ca at 3.16 Å and 3 Na (2 at 3.20 and 1 at 3.29 Å)", "Te2": "2 Np at 3.10 Å, 1 Ca at 3.15 Å and 3 Na (1 at 3.17 and 2 at 3.26 Å)"}, "lowest_mixture_of_other_formulas": [{"formula": "Na3CaNp2Te6", "space_group": "C2/m", "share_of_atoms": 0.75, "formation_energy_eV_per_atom": -1.357, "structure_is_from": "Alexandria"}, {"formula": "CaTe", "space_group": "Fm-3m", "share_of_atoms": 0.125, "formation_energy_eV_per_atom": -1.927, "structure_is_from": "the Materials Project"}, {"formula": "Na2Te", "space_group": "Fm-3m", "share_of_atoms": 0.075, "formation_energy_eV_per_atom": -1.104, "structure_is_from": "the Materials Project"}, {"formula": "NaTe3", "space_group": "P-3c1", "share_of_atoms": 0.05, "formation_energy_eV_per_atom": -0.471, "structure_is_from": "the Materials Project"}], "energy_above_that_mixture_meV_per_atom": 17}, "structure": {"cell": {"a": 7.708, "b": 4.477, "c": 7.804, "beta": 108.93}, "sites": [["Na", "1a", 0, 0, 0], ["Na", "1e", 0.5, 0.5, 0], ["Ca", "1f", 0, 0.5, 0.5], ["Np", "1g", 0.5, 0, 0.5], ["Te", "2m", 0.2571, 0, 0.7363], ["Te", "2n", 0.2618, 0.5, 0.2635]], "relaxed_in": "r²SCAN+rVV10", "before_relaxation": {"source": "a calculated one from the Alexandria database", "space_group": "P2/m", "cell": {"a": 7.765, "b": 4.516, "c": 7.908, "beta": 108.95}, "sites": [["Na", "1a", 0, 0, 0], ["Na", "1e", 0.5, 0.5, 0], ["Ca", "1f", 0, 0.5, 0.5], ["Np", "1g", 0.5, 0, 0.5], ["Te", "2m", 0.2566, 0, 0.7338], ["Te", "2n", 0.2655, 0.5, 0.2684]]}}, "notes_on_the_results": {"notes": ["Through its 6 Te, Na1 shares edges with 6 Na, 4 Ca and 2 Np, and corners with 6 Np. Through its 6 Te, Na2 shares edges with 6 Na, 2 Ca and 4 Np, and corners with 6 Ca. Through its 6 Te, Ca shares edges with 6 Na, 2 Ca and 4 Np, and corners with 6 Na. Through its 6 Te, Np shares edges with 6 Na, 4 Ca and 2 Np, and corners with 6 Na."]}, "run_times": {"relaxation_and_ground_state": ["The learned potential PET-OMat, first guess at the structure, which DFT may not use (8 atoms): 6 s on 4 vCPUs (AMD EPYC).", "r²SCAN+rVV10 single point (8 atoms, 36 k-points, spin-polarised): 6.4 min on 4 vCPUs (Intel Xeon).", "r²SCAN+rVV10 single point, 12 runs (spin-polarised): from 43 s (8 atoms, 128 k-points, light settings) to 3.6 min (8 atoms, 336 k-points) on 16 vCPUs (Intel Xeon), summing to 19 min.", "r²SCAN+rVV10 relaxation, 2 runs (spin-polarised): 7.0 min (16 atoms, 48 k-points, 5 steps) and 7.4 min (8 atoms, 144 k-points, 6 steps) on 16 vCPUs (Intel Xeon).", "r²SCAN+rVV10 single point with band energies, 3 runs (16 atoms, spin-polarised): from 2.3 min (3×3×3 k-mesh, bands at 10 k-points) to 5.2 min (72 k-points, bands at 68 k-points) on 16 vCPUs (Intel Xeon), summing to 11 min.", "r²SCAN+rVV10+SOC single point with band energies (16 atoms, 3×3×3 k-mesh, bands at 10 k-points): 9.7 min on 16 vCPUs (Intel Xeon).", "Together these used 15 vCPU-hours."]}}